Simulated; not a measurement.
{"formula": "BaSr2Sb2", "space_group": "P-3m1", "property": "Bader charges", "method": {"name": "r²SCAN+rVV10, with Bader's analysis of the density", "program": "our DFT code", "known_error": "In our tests on over 100 crystals, our DFT code's and VASP's mean charges of an element differed by 0.01 e in the median, and by about 0.3 e at most, in perchlorates, where our DFT code's match a calculation with all the electrons."}, "notes": ["A Bader charge is not an oxidation state: in a salt it's usually smaller, and in an alloy it also counts how the atoms share the space.", "Our own script averages the atoms' charges, and gives any maximum of the density on a bond between two like atoms of a non-metal or metalloid to those atoms.", "The values leave out spin–orbit coupling.", "The remaining notes are on the crystal's structure and ground state.", "The gap in r²SCAN+rVV10 is typically 20 to 30% too narrow, by our tests."], "values": {"mean_charges_e": {"Ba": 1.33, "Sr": 1.37, "Sb": -2.04}, "mean_basin_volumes_Å3": {"Ba": 31.9, "Sr": 24.0, "Sb": 65.2}}, "structure": {"cell": {"a": 5.442, "c": 8.193}, "sites": [["Ba", "1a", 0, 0, 0], ["Sr", "2d", "1/3", "2/3", 0.3484], ["Sb", "2d", "1/3", "2/3", 0.765]], "relaxed_in": "r²SCAN+rVV10", "starting_structure": "a calculated one, made by putting other elements into a structure from the Materials Project or the Crystallography Open Database and relaxing it with the learned potential PET-OMat"}, "ground_state": {"method": "r²SCAN+rVV10", "program": "our DFT code", "energy_above_hull_meV_per_atom": 7, "magnetic_order": "none"}, "run_times": {"this_property": ["Our DFT code, r²SCAN+rVV10 single point with Bader charges (5 atoms, 240 k-points): 7 s on 4 vCPUs (AMD EPYC)."]}}